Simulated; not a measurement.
{"formula": "CaAg(SeO3)2", "space_group": "C2/c", "property": "effective masses", "method": {"name": "r²SCAN without spin–orbit coupling or phonons, as the bare bands' conductivity masses, averaged over each edge's carriers at 300 K", "program": "The DFT code and BoltzTraP2 26.3.1"}, "notes": ["A carrier's mass is the harmonic mean over directions.", "The distance to the next band is the least at one k-point, among the states within 0.1 eV of the edge.", "The masses are averaged over magnetic domains.", "The moments are held in their order, which a real crystal may have lost at 300 K. Another order, even of nearly the same energy, can halve or double a heavy mass.", "Values are capped at 50 mₑ. A heavier mass is only rough, and the interpolation's noise can make it far too light.", "The remaining notes are on the crystal's structure and ground state.", "r²SCAN can choose the wrong magnetic order, or give one to a crystal that really has none."], "caution": "Some of these results are doubtful; see the notes after them.", "structure": {"cell": {"a": 7.729, "b": 5.315, "c": 14.803, "beta": 91.59}, "sites": [["Ag", "4a", 0, 0, 0], ["Ca", "4e", 0, 0.0668, 0.25], ["Se", "8f", 0.1369, 0.4994, 0.1076], ["O", "8f", 0.0324, 0.2179, 0.621], ["O", "8f", 0.038, 0.2958, 0.4035], ["O", "8f", 0.202, 0.4295, 0.2128]], "relaxed_in": "r²SCAN", "starting_structure": "a calculated one from the Open Quantum Materials Database"}, "values": {"electron_mass_mₑ": 12, "electron_masses_by_direction_mₑ": {"along b": 4.3, "normal to the bc plane": "over 50", "along c": "over 50"}, "electron_density_of_states_mass_mₑ": 12, "effective_density_of_conduction_states_at_300_K_per_cm3": 1e+21, "distance_to_the_next_conduction_band_of_its_spin_eV": 0.0, "hole_mass_mₑ": "over 50", "hole_masses_by_direction_mₑ": {"along b": 33, "normal to the bc plane": "over 50", "along c": "over 50"}, "hole_density_of_states_mass_mₑ": 16, "effective_density_of_valence_states_at_300_K_per_cm3": 1.6e+21, "distance_to_the_next_valence_band_of_its_spin_eV": 0.0}, "ground_state": {"method": "r²SCAN", "program": "dft", "energy_above_hull_meV_per_atom": 64, "magnetic_order": "antiferromagnetic"}, "notes_on_the_results": {"notes": ["Electrons: 4.35 mₑ along b, 66 normal to the bc plane and 720 along c, with a harmonic mean of 12.2. Their density-of-states mass, with all bands and valleys, is 11.8 mₑ. At the edge's own wavevector, the next band of its spin lies 0.02 eV higher. Among the states within 0.1 eV of the edge, that vertical distance falls to zero.", "Holes: 32.7 mₑ along b, 51 normal to the bc plane and 490 along c, with a harmonic mean of 57. Their density-of-states mass, with all bands and valleys, is 16.0 mₑ. At the edge's own wavevector, the next band of its spin lies 0.02 eV lower. Among the states within 0.1 eV of the edge, that vertical distance falls to zero.", "The gap of these bands, 0.90 eV, is well under HSE06's, 2.21, so their edges may be other states than the real ones, or have other shapes.", "The magnetic cell is twice as large as the crystal's primitive cell. That folds the bands, so the next band can be the same one, brought from another wavevector.", "The remaining notes are on the crystal's structure and ground state.", "Without a U, the gap in r²SCAN of a compound with moments on an open d shell can be several times too narrow."], "on_the_method": {"known_error": "We have no test on magnets or on bands as narrow as its electrons' and holes', whose masses depend strongly on the functional, and whose real carriers often hop as small polarons."}}, "run_times": {"this_property": ["r²SCAN single point with band energies, 6 runs (40 atoms, 64 k-points, spin-polarised): from 90 s (bands at 50 k-points) to 4.1 min (bands at 217 k-points) on 16 vCPUs (AMD EPYC), summing to 18 min.", "BoltzTraP2, band interpolation and Boltzmann transport (40 atoms, 10 bands, 227 irreducible k-points): 5 s on 4 vCPUs (AMD EPYC).", "Together these used 4.8 vCPU-hours."]}}